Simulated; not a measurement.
{"formula": "CaHf4Pd5", "space_group": "P4/mmm", "property": "optical response and colour of a metal", "method": {"name": "r²SCAN", "program": "dft", "known_error": "In our tests on 21 metals, its reflectance near 633 nm missed the measured one by 4 percentage points in the median, but by 19 to 28 in copper, TiN and AuAl₂, and in an earlier test by 38 in VN."}, "notes": ["The spectrum is that of independent particles, without local fields or spin–orbit coupling. The free electrons' damping isn't calculated, but taken as 0.1 eV. The transitions between bands are smeared by 0.1 eV, and their lifetimes, which would smooth peaks and dips, are left out.", "A reflectance is a flat surface's at normal incidence, and the colour is that of its mirror reflection in daylight. They and ε are means over polarisations. The film is free-standing and has that mean ε, and the sunlight is AM1.5G. The sphere is far smaller than the wavelength, and a value for a range is a mean over photon energy.", "The lowest plasmon is taken as the first energy at which ε₁ rises through zero with an ε₂ under 2, or under 5 if that zero is sharp. The strongest peak of energy loss can lie far higher. Over 8 eV ε₁ often grazes zero, so the plasmon can be many eV wide, and another zero could have counted. Its energy hasn't been tested against measurement."], "structure": {"cell": {"a": 3.36, "c": 16.855}, "sites": [["Ca", "1a", 0, 0, 0], ["Hf", "2g", 0, 0, 0.21], ["Hf", "2g", 0, 0, 0.4051], ["Pd", "1d", 0.5, 0.5, 0.5], ["Pd", "2h", 0.5, 0.5, 0.1293], ["Pd", "2h", 0.5, 0.5, 0.3102]], "relaxed_in": "r²SCAN", "starting_structure": "a calculated one from the Alexandria database"}, "values": {"unscreened_plasma_energy_of_free_electrons_eV": 4.58, "least_unscreened_plasma_energy_over_polarisations_eV": 3.52, "polarisation_of_plasmon_and_onset": "across c", "lowest_plasmon_eV": 11.66, "interband_onset_eV": null, "reflectance_percent": {"450 nm": 33, "550 nm": 49, "633 nm": 60, "650 nm": 62}, "permittivity_at_633_nm": {"ε1": -6.1, "ε2": 7.8}, "interband_ε2": {"0.5 eV": 101, "0.75 eV": 55, "1 eV": 26, "1.25 eV": 19, "1.5 eV": 12, "2 eV": 7.4, "3 eV": 5.1, "5 eV": 11}, "plasmonic_quality_−ε1/ε2_at_633_nm": 0.79, "colour_CIELAB": {"L*": 76, "a*": 4, "b*": 20, "C*": 21}, "sunlight_absorbed_by_an_opaque_piece_percent": 37, "daylight_through_a_10_nm_film_percent": 51, "width_of_hyperbolic_range_eV": 0.0, "absorption_of_a_small_sphere_in_water_um2_per_um3": {"400 to 700 nm": 32, "700 to 1350 nm": 5.2}, "mean_interband_ε2_from_800_to_2500_nm": 36}, "ground_state": {"method": "r²SCAN", "program": "dft", "energy_above_hull_meV_per_atom": 53, "magnetic_order": "none"}, "notes_on_the_results": {"notes": ["The free electrons' plasma energy is 4.58 eV (5.0 across c and 3.5 along c). The plasmon is given for light polarised across c, where the crystal conducts best. That polarisation's ε₁ first rises through zero at 2.78 eV, but with an ε₂ of 5.1 that is too damped to count as a plasmon. The lowest zero that is sharp, or has little loss, is the plasmon at 11.66 eV.", "Up to 8 eV, the mean ε₂ of the transitions between bands has a local peak of 12 at 4.5 eV. For light polarised across c, the ε₂ of the transitions between bands is already over 1 at 0.3 eV, the lowest energy that is looked at, so no onset is given. A clear window, in which it stays under 1 just above the plasmon, is looked for only where the plasmon lies under 5 eV.", "At 633 nm, depending on the polarisation, it reflects 63% across c and 53% along c, a contrast of 10 points.", "Between 0.5 and 5 eV, a small sphere of it in water absorbs with its most prominent peak at 2.40 eV, where its cross-section for each volume is 41 μm² per μm³ and ε is −2.4 + 5.2i for the polarisation that absorbs most. The sphere's plasmon needs ε₁ near −3.5 and a small ε₂.", "From 2.41 eV to 2.77 eV, ε₁ is negative for one polarisation and positive for another, and that is the widest of several such stretches. But to count as hyperbolic it has to be larger in size than ε₂ in both, and no such range is 0.05 eV wide. Within that stretch it comes nearest at 2.54 eV, where ε is −0.91 + 5.3i across c and 1.2 + 7.0i along c."]}, "run_times": {"this_property": ["r²SCAN single point with independent-particle optics (10 atoms, 324 k-points, 162-point k-mesh for the optics, 211 bands, k·p interpolation between the k-points): 2.8 min on 4 vCPUs (Intel Xeon)."]}}